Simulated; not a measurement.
{"formula": "Nd4O4Se3", "space_group": "Amm2", "property": "phonon spectrum", "method": {"name": "harmonic phonons by finite displacements in r²SCAN", "program": "Our DFT code for the forces and phonopy 4.13 for the interpolation, with our own scripts for the force constants and sums", "known_error": "In our tests of r²SCAN on insulators without moments, the highest optical frequency at Γ, without any longitudinal shift, was typically 1.3% from the measured one (91 crystals) and the entropy at 298 K 1.2% (62), with nine in ten within about 6 and 4%, but one soft polar mode was 30% too low."}, "notes": ["The force constants are from frozen waves at 6 distinct wavevectors, on a superlattice that is at least 8 Å across.", "The LO–TO splitting is from Born charges and ε∞ found by perturbation theory in our DFT code with r²SCAN.", "The optical frequencies at Γ are without the shift of the longitudinal modes.", "On a superlattice under 10 Å across the displacements may be off by 5% or more, since it has few of the long waves on which they rest.", "The sums over the modes are given whether or not the crystal survives to each temperature, and leave out anharmonicity and thermal expansion.", "The sums also lack the part of the 4f electrons that are held in the core.", "An instability between the calculated wavevectors could be missed, as could a weak one to a uniform strain.", "The Debye temperature is that of a Debye spectrum with the same mean frequency, and can lie far from the usual one, which rests on the sound waves.", "The dispersion's lines are in the reciprocal axes of the conventional cell, and run from Γ up to the wave that doubles the primitive cell. A point with * is interpolated, which is least sure for the lowest branches, and can make a real mode imaginary. At ζ = 0 the longitudinal modes have their shift for that direction. On a superlattice under 10 Å across, a low mode with * can be off by half or more, as one was in our test of HfVGe.", "Wavevectors q are in the reciprocal axes of the conventional cell.", "Our tests of these vibrations against measurement had no crystal with a partly filled 4f shell in the core.", "The remaining notes are on the crystal's structure and ground state.", "Nd is calculated as trivalent, with its 4f electrons held in the core, so their moment and levels are left out. Its PAW file is pslibrary's, regenerated with an added f projector that was set by agreement with VASP.", "The gap in r²SCAN is typically 20 to 30% too narrow, by our tests."], "structure": {"cell": {"a": 8.494, "b": 4.016, "c": 12.955}, "sites": [["Nd", "2a", 0, 0, 0], ["Nd", "2b", 0.5, 0, 0.017], ["Nd", "4c", 0.2367, 0, 0.6827], ["O", "2a", 0, 0, 0.5875], ["O", "2b", 0.5, 0, 0.6151], ["O", "4c", 0.244, 0, 0.087], ["Se", "2a", 0, 0, 0.3112], ["Se", "4c", 0.3541, 0, 0.3551]], "relaxed_in": "r²SCAN", "starting_structure": "a measured one from the Crystallography Open Database"}, "values": {"has_imaginary_modes": false, "highest_frequency_cm-1": 560, "optical_frequencies_at_gamma_cm-1": [48, 72, 91, 93, 98, 100, 118, 118, 126, 128, 132, 136, 137, 149, 187, 188, 194, 215, 321, 334, 336, 351, 355, 395, 401, 435, 457, 475, 476, 504], "highest_longitudinal_frequency_at_gamma_cm-1": 524, "frequencies_at_zone_boundary_cm-1": {"q = (0, 0, 1)": [25, 53, 54, 78, 78, 81, 82, 97, 100, 112, 120, 120, 128, 132, 135, 136, 157, 184, 189, 203, 220, 326, 336, 339, 353, 367, 396, 402, 455, 472, 478, 495, 524], "q = (0, 1/2, 1/2)": [32, 83, 96, 100, 105, 114, 114, 116, 118, 121, 125, 127, 135, 144, 150, 166, 180, 198, 204, 206, 213, 307, 309, 312, 333, 364, 370, 390, 412, 462, 481, 526, 560], "q = (1/2, 0, 0)": [35, 47, 49, 49, 74, 86, 95, 96, 112, 116, 124, 125, 132, 134, 141, 148, 156, 169, 177, 194, 223, 330, 343, 345, 369, 374, 402, 420, 456, 460, 474, 490, 492], "q = (1/2, 0, 1)": [63, 67, 73, 74, 78, 79, 81, 85, 89, 118, 119, 128, 130, 132, 137, 159, 160, 167, 181, 193, 220, 330, 346, 348, 371, 402, 410, 420, 421, 431, 476, 500, 500], "q = (1/2, 1/2, 1/2)": [66, 83, 98, 99, 105, 112, 118, 118, 122, 125, 126, 134, 138, 144, 152, 162, 183, 190, 197, 205, 218, 313, 320, 337, 339, 340, 362, 364, 378, 499, 504, 513, 554]}, "dispersion_cm-1": {"(ζ, 0, 0)": {"ζ = 0": [0, 0, 0, 58, 72, 91, 93, 98, 100, 118, 126, 128, 129, 136, 137, 137, 152, 187, 189, 194, 215, 334, 336, 338, 355, 395, 401, 405, 435, 458, 476, 476, 504], "ζ = 1/4*": [17, 26, 47, 65, 65, 75, 97, 103, 105, 118, 123, 127, 133, 135, 139, 143, 150, 180, 183, 195, 219, 331, 340, 343, 362, 380, 414, 417, 426, 468, 475, 477, 502], "ζ = 1/2": [35, 47, 49, 49, 74, 86, 95, 96, 112, 116, 124, 125, 132, 134, 141, 148, 156, 169, 177, 194, 223, 330, 343, 345, 369, 374, 402, 420, 456, 460, 474, 490, 492]}, "(0, ζ, 0)": {"ζ = 0": [0, 0, 0, 48, 73, 91, 93, 98, 112, 118, 126, 128, 132, 132, 136, 137, 149, 187, 188, 194, 215, 321, 334, 351, 355, 394, 395, 435, 457, 457, 475, 500, 504], "ζ = 1/2*": [32, 89, 92, 96, 105, 114, 114, 115, 118, 121, 125, 129, 137, 145, 149, 166, 181, 197, 204, 205, 213, 307, 309, 312, 333, 366, 368, 390, 412, 463, 480, 526, 560], "ζ = 1": [25, 53, 54, 78, 78, 81, 82, 97, 100, 112, 120, 120, 128, 132, 135, 136, 157, 184, 189, 203, 220, 326, 336, 339, 353, 367, 396, 402, 455, 472, 478, 495, 524]}, "(0, 0, ζ)": {"ζ = 0": [0, 0, 0, 48, 72, 91, 93, 98, 100, 118, 118, 128, 131, 132, 136, 149, 166, 187, 188, 194, 216, 321, 335, 336, 351, 357, 395, 401, 457, 475, 476, 504, 524], "ζ = 1/2*": [16, 33, 51, 55, 75, 85, 87, 93, 99, 115, 119, 129, 130, 133, 135, 149, 153, 185, 189, 200, 218, 324, 336, 337, 352, 362, 396, 402, 456, 473, 477, 500, 524], "ζ = 1": [25, 53, 54, 78, 78, 81, 82, 97, 100, 112, 120, 120, 128, 132, 135, 136, 157, 184, 189, 203, 220, 326, 336, 339, 353, 367, 396, 402, 455, 472, 478, 495, 524]}}, "density_of_states": {"bin_width_cm-1": 40, "percent_of_modes": [1, 9, 17, 22, 10, 4, 0, 3, 10, 7, 4, 5, 6, 2]}, "mean_frequency_cm-1": 230, "mean_frequency_by_element_cm-1": {"Nd": 138, "O": 398, "Se": 128}, "debye_temperature_of_the_mean_frequency_K": 441, "widest_gap_cm-1": 80, "branch_groups": [{"branches": 21, "range_cm-1": [0, 223], "kinetic_energy_percent": {"Nd": 55, "Se": 43}}, {"branches": 12, "range_cm-1": [303, 560], "kinetic_energy_percent": {"O": 97}}], "zero_point_energy_meV_per_atom": 42.7, "vibrational_free_energy_meV_per_atom": {"50 K": 42, "100 K": 39, "200 K": 22, "298 K": -3, "600 K": -124, "1000 K": -341}, "vibrational_entropy_J_per_K_mol_atoms": {"50 K": 3.2, "100 K": 9.9, "200 K": 21.2, "298 K": 29.4, "600 K": 45.7, "1000 K": 58.2}, "isochoric_heat_capacity_J_per_K_mol_atoms": {"50 K": 6.4, "100 K": 13.0, "200 K": 19.4, "298 K": 21.9, "600 K": 24.1, "1000 K": 24.6}, "isochoric_specific_heat_at_298_K_J_per_g_K": 0.275, "mean_on_site_force_constant_N_per_m": {"Nd": 198, "O": 157, "Se": 87}, "rms_displacement_along_one_axis_at_298_K_Å": {"Nd": 0.075, "O": 0.083, "Se": 0.102}, "rms_displacement_along_one_axis_at_0_K_Å": {"Nd": 0.033, "O": 0.055, "Se": 0.045}, "rms_displacement_by_axis_at_298_K_Å": {"Nd": {"a": 0.078, "b": 0.069, "c": 0.079}, "O": {"a": 0.081, "b": 0.074, "c": 0.093}, "Se": {"a": 0.12, "b": 0.093, "c": 0.09}}}, "ground_state": {"method": "r²SCAN", "program": "our DFT code", "energy_above_hull_meV_per_atom": 0, "magnetic_order_without_4f_moments": "none"}, "notes_on_the_results": {"notes": ["The zone's boundary is listed only where a wave doubles the cell. The softest mode there has 64% of its kinetic energy on Nd and 29% on Se, and moves the atoms mostly along a. Nd moves furthest."]}, "run_times": {"this_property": ["Our DFT code, r²SCAN single point, 23 runs (11 atoms, 128 k-points): 43 to 55 s each on 4 vCPUs (AMD EPYC), summing to 19 min.", "Our DFT code, r²SCAN single point, 71 runs (22 atoms, 64 k-points): 19 to 39 s each on 16 vCPUs (AMD EPYC), summing to 36 min.", "Our DFT code, r²SCAN DFPT permittivity and Born charges with their ground state (11 atoms, 80 k-points, 2,240-point k-mesh for the field's response in a reduced basis): 12 min on 16 vCPUs (AMD EPYC).", "phonopy, phonon spectrum and thermal properties from given force constants (11 atoms): 2 s on 4 vCPUs (AMD EPYC).", "phonopy, phonon density of states from given force constants (11 atoms): 2 s on 4 vCPUs (AMD EPYC).", "phonopy, phonon dispersion from given force constants (11 atoms): 2 s on 4 vCPUs (AMD EPYC).", "Together these used 14 vCPU-hours."]}}